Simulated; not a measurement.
{"formula": "YbPO4", "space_group": "I4_1/amd", "property": "relaxed structure and ground state", "method": {"name": "PBE", "program": "dft", "in_general": "The crystal is relaxed with density functional theory in a plane-wave PAW code, using PBE, a GGA functional, with spin. DFT starts from a learned potential's guess (PET-MAD or PET-OMat) where that lies near the starting structure, and from the starting structure too where the guess goes far. A few collinear magnetic orders are tried wherever a moment survives, and the relaxation keeps the starting symmetry unless such an order lowers it. All this is at 0 K, for perfectly ordered crystals, without zero-point energy, spin–orbit coupling, a Hubbard U or long-range dispersion forces.", "caveats": ["The ground state's runs didn't search the filling of the open d or f shell, so a state of lower energy, perhaps with a gap, may have been missed."]}, "notes": ["Yb's 4f electrons are in the valence. Functionals often place such levels poorly, and we haven't tested PBE on them."], "values": {"volume_Å3_per_atom": 12.12, "density_g_per_cm3": 6.12, "formation_energy_eV_per_atom": -2.698, "band_gap_eV": 0.0, "magnetic_order": "ferromagnetic", "net_spin_moment_μB_per_formula_unit": 1.0, "largest_atomic_spin_moment_μB": 0.81}, "structure": {"origin_choice": 2, "cell": {"a": 6.935, "c": 6.048}, "sites": [["Yb", "4a", 0, 0.75, 0.125], ["P", "4b", 0, 0.25, 0.375], ["O", "16h", 0, 0.075, 0.2142]], "relaxed_in": "PBE", "starting_structure": "a measured one from the Crystallography Open Database", "before_relaxation": {"space_group": "I4_1/amd", "origin_choice": 2, "cell": {"a": 6.809, "c": 5.964}, "sites": [["Yb", "4a", 0, 0.75, 0.125], ["P", "4b", 0, 0.25, 0.375], ["O", "16h", 0, 0.074, 0.215]]}}, "measured": ["Measured at an unlisted temperature: a = 6.809 Å and c = 5.964 Å (Ni et al., American Mineralogist 80, 21, 1995; COD 9001660). The relaxed volume is 5.2% larger. In the measured cell, the relaxed fractional coordinates put every atom within 0.01 Å of its measured place."], "notes_on_the_results": {"notes": ["Relaxed YbPO₄: space group I4_1/amd, 12 atoms in the primitive cell, 12.12 Å³ per atom, 6.12 g/cm³", "Neighbours: Yb has 8 O (4 at 2.32 and 4 at 2.38 Å) [distorted YbO₈ triangular dodecahedron]. P has 4 O at 1.55 Å. O has 1 P at 1.55 Å and 2 Yb at 2.32 and 2.38 Å. The shortest Yb–Yb distance is 3.78 Å.", "Formation energy: −2.698 eV per atom, from fcc Yb (space group Fm-3m), black P (space group Cmce; measured enthalpies start from red P or else from white P, which lies higher) and O₂ molecules.", "Magnetism: ferromagnetic, with a net moment of 1.00 μB per formula unit (μ₀M = 0.160 T). The moments within atomic spheres, whose radii are about 0.4 of each atom's shortest bond and so grow with it, are Yb 0.81, O 0.04 μB.", "This is the lowest state found from 12 collinear starts. On the structure relaxed from parallel spins, rougher runs with fewer k-points give the states these energies in meV per Yb, by the share of Yb–Yb pairs that are opposed: parallel, 0; 1/4 at 3.78 Å, 1/4 at 5.71 Å and half at 5.76 Å, +11.3; 1/4 at 3.78 Å, 3/4 at 5.71 Å and half at 5.76 Å, +19.0; half at 3.78 Å, half at 5.71 Å and all at 5.76 Å, +21; all at 3.78 Å, all at 5.71 Å and none at 5.76 Å, +48. An order that turns over less often, as with two layers up and two down, or unevenly, as with one spin in four, lies closer to parallel spins, at +11.3 meV per Yb in the rougher runs, but isn't counted as the best other state. The list leaves out further states, from +22 up.", "Band gap (PBE): none, so it is a metal. The density of states at the Fermi level, averaged over about 0.1 eV, is 1.42 per eV per atom. Its spin polarisation is 100%, in favour of the minority spin. It is a half-metal: the majority spin has a gap of 5.89 eV, with the Fermi level 0.40 eV above the gap's lower edge."]}, "run_times": {"this_calculation": ["PBE single point, 16 runs: from 2 s (12 atoms, 5×5×5 k-mesh, light settings) to 3.2 min (24 atoms, 72 k-points, spin-polarised, light settings) on 4 vCPUs (AMD EPYC), summing to 6.9 min.", "PBE single point, 4 runs (spin-polarised, light settings): from 17 s (24 atoms, 108 k-points) to 32 s (48 atoms, 48 k-points) on 16 vCPUs (AMD EPYC), summing to 86 s.", "PBE relaxation, 2 runs (12 atoms, 256 k-points, spin-polarised): 32 s (7 steps) and 51 s (8 steps) on 16 vCPUs (AMD EPYC).", "PBE single point with band energies (12 atoms, 576 k-points, bands at 149 k-points, spin-polarised): 23 s on 16 vCPUs (AMD EPYC).", "PBE single point with band energies (12 atoms, 576 k-points, bands at 9 k-points, spin-polarised): 24 s on 4 vCPUs (AMD EPYC).", "Together these used 80 vCPU-minutes."]}}